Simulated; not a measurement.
{"formula": "Sc2Rh2Ga3Ge", "space_group": "Cm", "property": "plasma frequency and Fermi velocity", "method": {"name": "r²SCAN", "program": "The DFT code and BoltzTraP2 26.3.1", "known_error": "In our tests on 28 metals, its plasma frequencies missed the measured ones by 13% in the median and were mostly too high, most of all in the magnets Fe and FeSn, at 1.7 and 2.6 times the measured."}, "notes": ["BoltzTraP2 interpolated the bands from 1214 irreducible k-points. The sums over the Fermi surface are at 300 K, without spin–orbit coupling. The plasma frequency is Drude's, unscreened. All electrons are taken to have one mean free path λ, which isn't calculated. Correlations that make electrons heavier are left out."], "values": {"plasma_frequency_eV": 4.41, "rms_fermi_velocity_1e5_m_per_s": 5.1, "resistivity_times_mean_free_path_1e-16_ohm_m2": 13.5, "lowest_plasma_frequency_eV": 3.66, "highest_plasma_frequency_eV": 5.08, "resistivity_times_mean_free_path_along_best_axis_1e-16_ohm_m2": 9.96, "resistivity_times_mean_free_path_along_worst_axis_1e-16_ohm_m2": 19.5}, "structure": {"cell": {"a": 9.76, "b": 4.198, "c": 6.423, "beta": 90.44}, "sites": [["Sc", "2a", 0, 0, 0], ["Sc", "2a", 0.1639, 0, 0.5018], ["Rh", "2a", 0.2835, 0, 0.9906], ["Rh", "2a", 0.8804, 0, 0.5026], ["Ga", "2a", 0.4493, 0, 0.296], ["Ga", "2a", 0.4546, 0, 0.6967], ["Ga", "2a", 0.7138, 0, 0.1996], ["Ge", "2a", 0.7137, 0, 0.7972]], "relaxed_in": "r²SCAN", "starting_structure": "a calculated one from the Open Quantum Materials Database"}, "ground_state": {"method": "r²SCAN", "program": "dft", "energy_above_hull_meV_per_atom": 40, "magnetic_order": "none"}, "notes_on_the_results": {"notes": ["The plasma frequency is 5.08 eV along b, 4.38 at 6° from a and 3.66 at 6° from the normal to the ab plane, with a root mean square of 4.41. On their own k-mesh, these sums have 0.47 states per eV and atom at the Fermi level.", "The resistivity times λ is 9.96 × 10⁻¹⁶ Ω m² along b, 14.1 at 5° from a and 19.5 at 5° from the normal to the ab plane, with a harmonic mean of 13.5."]}, "run_times": {"this_property": ["r²SCAN single point with band energies, 5 runs (8 atoms, 320 k-points): from 15 s (bands at 164 k-points) to 34 s (bands at 1,214 k-points) on 16 vCPUs (AMD EPYC), summing to 1.8 min.", "BoltzTraP2, band interpolation and Boltzmann transport, 3 runs (8 atoms, 6 bands): from 5 s (164 irreducible k-points) to 11 s (1,214 irreducible k-points) on 4 vCPUs (AMD EPYC), summing to 22 s.", "Together these used 30 vCPU-minutes."]}}